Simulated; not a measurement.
{"formula": "La2Pd2O5", "space_group": "P4_2/m", "property": "point defect", "of": {"defect": "Mg on La's site"}, "method": {"name": "r²SCAN supercell at one k-point, searched from several starting structures in PBEsol, corrected for its size, and set against HSE06's band edges", "program": "VASP 6.6.1, with our DFT code for the band edges and the permittivity, and pydefect 0.10.1 for the correction", "known_error": "Twenty-four acceptors' levels were 0.26 eV from measured ones on average, and mostly too deep, and localised holes were up to 0.8 eV too deep; formation energies were 0.5 eV off for Schottky and Frenkel pairs, nearly all in halides, and a like calculation of neutral oxygen vacancies was 0.8 eV off."}, "notes": ["Charges from +1 to −1 were calculated, in a supercell of 72 atoms whose images lie 11.0 Å apart. There, at one mean-value k-point, away from Γ, VASP relaxed nine defect structures with PBEsol, and then, with r²SCAN, the best at each charge that the defect held. A relaxation stops, often at its first step in the second functional, once it is predicted to gain under 4 meV more in the first or 8 meV in the second, and that gain is counted. One that runs out of steps may have up to 50 meV left. The size correction (after Kumagai and Oba) uses a static permittivity of 17.4 to 18.0 by axis.", "Only the nearest neighbours are listed, so longer bonds may be left out. In such a compound of Pd, HSE06's gap may be too wide as well as too narrow, and the levels' depths err with it. The edges' error also passes into the formation energies of charged states, and of those with a shallow or localised carrier.", "The remaining notes are on the crystal's structure and ground state.", "In our tests on compounds of Rh, Ir, Pd, Pt or Au with oxygen or a halogen, the gap in r²SCAN was typically 30 to 50% narrower than HSE06's, which may itself be too wide."], "structure": {"cell": {"a": 6.711, "c": 5.625}, "sites": [["La", "4j", 0.1078, 0.2632, 0], ["Pd", "4j", 0.4052, 0.6898, 0], ["O", "2e", 0, 0, 0.25], ["O", "8k", 0.2018, 0.5944, 0.2423]], "relaxed_in": "r²SCAN", "starting_structure": "a measured one from the Crystallography Open Database"}, "values": {"host_band_gap_eV": 2.87, "stable_charges": [0, -1], "further_charges_may_be_stable": true, "transition_levels": [{"charges": "0/-1", "above_valence_band_eV": 0.51, "below_conduction_band_eV": 2.36, "kind": "hole localised at the defect"}], "formation_energy_with_fermi_level_at_valence_band_top_eV": {"+1": 2.5, "0": 2.07, "-1": 2.58}, "formation_energy_with_fermi_level_in_mid_gap_eV": 1.14, "growth_for_these_energies": {"favours_the_defect": "most", "chemical_potentials_from_elements_at_0_K_eV": {"Mg": -4.85, "La": -7.98}, "in_equilibrium_with": ["O₂ gas at 1000 K and 1 bar", "solid MgO from the Materials Project", "solid PdO from the Materials Project"]}, "unpaired_electrons": {"0": 1, "-1": 0}, "capture_of_a_carrier": {"charge_before": 0, "captures": "electron", "zero_phonon_line_eV": 2.36, "relaxation_energy_eV": 0.35, "mean_phonon_energy_meV": 33, "huang_rhys_factor": 10.6, "classical_barrier_to_nonradiative_capture_eV": 2.85, "emission_peak_if_radiative_eV": 2.01, "emission_width_at_300_K_eV": 0.34}}, "ground_state": {"method": "r²SCAN", "program": "our DFT code", "energy_above_hull_meV_per_atom": 0, "magnetic_order": "none"}, "notes_on_the_results": {"notes": ["Aligned by the mean electrostatic potential, HSE06's valence-band top lies 0.78 eV below r²SCAN's, and its conduction-band bottom 0.64 eV above r²SCAN's, whose gap is 1.45 eV with the supercell's settings. Unless it is said below, a deep level stays put while those edges move, so its depth changes by that edge's shift.", "At the level (0/−1) the hole is localised on a pair of Pd that were 2.81 Å apart. Its energy is taken from the orbital that it empties, in the distorted cell with that orbital filled, since r²SCAN would spread it out, and moves with the valence-band top from r²SCAN to HSE06. It isn't known whether the defect can turn positive, since no starting structure put a second hole into the first one's distortion.", "At a charge of −1, it has 4 O at 2.02 to 2.07 Å, where La had 8 O at 2.37 to 2.68 Å (of which 4 O are now 3.28 to 3.34 Å away), and lies 0.8 Å off the site. At a charge of 0 the defect has the localised hole. It is shared by two Pd, which close from 2.81 to 2.66 Å and hold 39% and 37% of its orbital.", "At a charge of +1 it or the atoms near it can rearrange, but the best such structure that was found misses being stable by 0.43 eV where it comes nearest: it has 6 O at 2.09 to 2.35 Å, where La had 8 O at 2.37 to 2.68 Å (of which 2 O are now 3.17 Å away), and lies 0.5 Å off the site, and two O have formed a bond of 1.52 Å.", "At a charge of 0 the defect can capture an electron from the conduction-band bottom, which frees 2.36 eV. The atoms then move, by 1.8 amu^½ Å in mass-weighted distance, and give 0.35 eV to phonons, so the emission peaks at 2.01 eV. Of that relaxation, 0.17 eV is the correction for the cell's size, mostly for the ions' polarisation beyond it. The motion and its forces are only those within the cell. By the forces that set off that motion, the phonons' mean energy is 33 meV, and so the Huang–Rhys factor is 11. That makes the band 0.26 eV wide at half its height in the cold, and 0.34 eV at 300 K. The two states' parabolas cross 2.9 eV up, which is the classical barrier to capture without light. Any error in HSE06's gap passes into these energies. Stiff modes rule the phonons' mean energy, so the Huang–Rhys factor is a lower bound. In our tests in GaN, this method's emission peaks were 0.15 to 0.9 eV too low.", "By this method a hole also traps itself in the perfect crystal, by 0.23 eV, so no more than the rest of its depth binds it to the defect.", "O₂ is taken as no richer than at 1000 K and 1 bar, and all else is at 0 K. With the Fermi level less than 0.29 eV below the conduction-band bottom its energy is below zero, so it would form until it had pushed the Fermi level back."]}, "run_times": {"this_property": ["Our DFT code, r²SCAN single point (18 atoms, 36 k-points): 9 s on 4 vCPUs (AMD EPYC).", "Our DFT code, HSE06 single point with band energies (18 atoms, 54 k-points, bands at 2 k-points): 1.9 min on 16 vCPUs (AMD EPYC).", "Our DFT code, r²SCAN single point with band energies (18 atoms, 90 k-points, bands at 4 k-points): 11 s on 4 vCPUs (AMD EPYC).", "Our DFT code, r²SCAN DFPT Γ-point phonons, permittivity and Born charges with their ground state (18 atoms, 54 k-points, further k-points of its own for the field's response): 55 s on 16 vCPUs (AMD EPYC).", "pydefect, finite-size charge corrections, 14 runs: 2 to 4 s each on 4 vCPUs, summing to 38 s.", "Its runs, timed or not, include those on the perfect crystal, and any on an element, but not those behind its hull of competing phases."]}}